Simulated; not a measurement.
{"fragment": "Ir(CH2CHCHCH2)Cp", "formula": "IrC9H11", "covered_by": "CO*, 14 in the cell, or 7.7 a nm²", "abbreviations": {"Cp": "cyclopentadienyl, C5H5"}, "face": "Ir(211)", "about": "Part of a network of reactions for the thermal atomic layer deposition of Ir on itself. The slab was cut from the crystal at rev-vdW-DF2's lattice (a = 3.859 Å), and is 8.5 Å thick, with its lowest 50% of atoms held. It has (111) terraces three atoms wide, between (100) steps. In rev-vdW-DF2's tests of this slab with Cl, CO and an adatom, a finer k-mesh than the energies' moved an energy of adsorption by up to 0.008 eV (0.4%), a wider cell (where the site was the same) by 0.009 eV (0.5%), and more held layers by 0.02 eV (1.2%), where the percentages are of those energies' mean size.", "method": "Plane-wave PAW DFT in our DFT code. rev-vdW-DF2 made the structures and vibrations, from starts that learned potentials proposed, and r²SCAN+rVV10, optB88-vdW and RPBE are single points on those structures. optB88-vdW is close kin to rev-vdW-DF2, so their agreement shows little. RPBE has no dispersion, so it binds large fragments too weakly, to the slab and to each other. A star marks what is adsorbed. Energies are electronic, with no zero-point energy unless they say so. PET-MAD ran with D3 dispersion. The slab is Ir120, with its lowest 60 atoms held, in a cell of 1.82 nm² by 30 Å, with a dipole correction. Its k-mesh is 2×2 shifted for structures and 2×2 shifted for energies, which are extrapolated from a Gaussian smearing of 0.2 eV. Each energy had a search for lower electronic states. rev-vdW-DF2's also tested for a magnet, and the other methods have spin only where it found one. In a bond or a structure the slab's atoms are marked (s) and the layer's (l), and z is from the slab's highest atom under the layer alone. Atoms count as bonded within 1.22 times the sum of their covalent radii plus 0.1 Å, and hollows of different stacking aren't told apart. Wavenumbers are with the slab held still, so by the reduced mass the stretch of a bond to one of its atoms is too low, by up to about half where that atom is much the lighter. The layer is held still too, so the stretch of a heavy atom's bond to one of its light atoms can be several times too low. The layer's copies are spectators, and whatever the equation names is added to them. Every structure has that same count, which stay whole on the slab but are arranged anew, and its energy is taken against the layer alone, as its own search arranged it, which needn't be the lowest way. What is added can squeeze the spectators into the rest of a small cell, which can cost more than on a wide face at this coverage. Only a metal atom that is added, bare or in a complex, may bond to spectators, and not if one of its ligands is their like. Any other bond to one counts as another species, and so as another step. Whether such a layer would form, or last at a process's temperature, isn't tested here.", "the_layer_alone_in_rev-vdW-DF2": {"copies_by_their_bonds": {"C to 1 Ir": 14}}, "known_errors": ["Against 9 binding energies of H, O and small molecules on Ru, Rh and Ir, derived from measurements, the mean absolute error was 0.33 eV (29% of the mean size) in rev-vdW-DF2, 0.49 (43%) in r²SCAN+rVV10, 0.33 (29%) in optB88-vdW and 0.29 (25%) in RPBE. In rev-vdW-DF2, all of them were too strong. RPBE's error is mostly that of NH₃ and two alkanes, which it binds too weakly or not at all. In rev-vdW-DF2, 7 differences between them of over 0.2 eV (0.61 on average) were 25% off, and 100% had the right sign. So rev-vdW-DF2 missed our pass mark (0.2 eV and 25%, with differences under 50% off and 85% right in sign). Trends between faces are barely tested. No measured case had a halogen, a precursor or a large ligand, or was on Mo or a compound.", "In all 26 whole reactions that were checked against tabulated enthalpies (of metal halides, carbonyls and RuO₄), all four methods put the way from the gaseous precursor to the film too far uphill, by a mean 1.6 to 1.9 eV a molecule (47% to 57% of the mean size). Their spread doesn't show this error, and how it's shared among the steps is unknown.", "That check is of clean faces. Among spectators only two values were checked, water's binding among O on Ru and CO's barrier to burning among O on Rh (with 0.44 of a layer, against the measured 0.5), and the mean absolute error was 0.18 eV (20% of the mean size) in rev-vdW-DF2, 0.33 (37%) in r²SCAN+rVV10, 0.18 (21%) in optB88-vdW and 0.27 (30%) in RPBE. These are too few for a pass.", "A lower arrangement may exist. A fragment that is no step's reactant has seldom had such a start.", "Of 161 random states and tops on covered faces, a search twice as long from another seed found one lower by over 0.1 eV for 29 (18%), by 1.12 eV at most, and only a higher one for 25. It found one for 1 of the 2 that had none.", "In 14 random cases with no spin in the narrower cells, VASP's r²SCAN+rVV10 gave the saddles' heights over their two ends within 0.008 eV of this program's on average (1.0% of their mean size), and 0.04 eV at worst."], "search": "The learned potential PET-MAD relaxed 56 starts, and then 32 changes to the lowest. The starts brought the free molecule down onto the layer or into a hole in it, or took its poses from the clean face, so a lower form may lie behind a barrier. One more had DFT's state on the clean face, held while the spectators settled. Another learned potential relaxed the lowest again. DFT relaxed 6 of the proposed structures.", "reaction": "Ir(CH2CHCHCH2)Cp(g) → Ir(CH2CHCHCH2)(Cp)*", "its_energy_eV": {"covered": {"rev-vdW-DF2": -2.87, "r²SCAN+rVV10": -3.45, "optB88-vdW": -2.95, "RPBE": 0.56, "range": "4.01 eV, 163% of their mean size (0.58 eV without RPBE)", "signs": "differ, but only by RPBE's"}, "clean": {"rev-vdW-DF2": -4.46, "r²SCAN+rVV10": -5.11, "optB88-vdW": -4.29, "RPBE": -1.84}}, "rise_from_the_clean_face_eV": {"rev-vdW-DF2": 1.59, "r²SCAN+rVV10": 1.65, "optB88-vdW": 1.34, "RPBE": 2.4, "range": "1.06 eV, 61% of their mean size (0.31 eV without RPBE)", "signs": "agree"}, "entrance": "PET-MAD pressed the molecule through the layer onto the slab and lifted it off in several ways, and DFT relaxed only the highest point of the lowest one or two, with the height of its centre held and springs that keep its bonds from stretching far, which can raise it. A point whose layer then moved by over 0.8 Å is passed over, so the easiest way in may be lower. It lay 5.5 Å from the slab, and at 0.13 eV against the free molecule in rev-vdW-DF2. It was still 1.8 Å above the layer there, so that energy probably comes from bending the molecule or rearranging the layer, which weren't told apart. It may be a real cost of getting ready to bind, or may be the search's. The layer moved by up to 0.3 Å in that relaxation, so a point further in may lie higher.", "in_rev-vdW-DF2": {"bonded": "Ir to 3 Ir; C to 1 Ir (×2)", "bonded_on_the_clean_face": "Ir to 5 Ir; C to 1 Ir (×5)", "bonds_to_the_slab_Å": {"Ir1–Ir(s)": [2.69, 2.72, 2.77], "C2–Ir(s)": [2.12], "C9–Ir(s)": [2.12]}, "own_bonds_Å": {"Ir1–C5": 2.22, "C2–C5": 1.46, "Ir1–C7": 2.19, "C5–C7": 1.43, "C7–C9": 1.47, "Ir1–C12": 2.23, "Ir1–C14": 2.26, "C12–C14": 1.44, "Ir1–C16": 2.25, "C14–C16": 1.42, "Ir1–C18": 2.24, "C16–C18": 1.45, "Ir1–C20": 2.25, "C12–C20": 1.43, "C18–C20": 1.44}, "bader_charge_e": 0.45, "bader_charges_e": {"Ir1": 0.36, "C2": -0.1, "C5": -0.07, "C7": -0.07, "C9": -0.1, "C12": -0.08, "C14": -0.06, "C16": -0.06, "C18": -0.09, "C20": -0.07}, "work_function_eV": {"the_layer_alone": 6.36, "with_it": 5.43}, "wavenumbers_cm-1": "51 63 71 112 116 134 163 218 228 309 309 343 403 452 461 521 548 555 571 613 765 771 798 808 827 838 861 875 914 918 920 934 976 999 1030 1036 1036 1039 1044 1066 1101 1153 1174 1239 1328 1338 1343 1388 1409 1417 1424 1468 2960 2974 3057 3073 3095 3107 3113 3129 3136 3151 3156", "to_the_nearest_spectators_Å": ["H11–C(l) 2.33", "H4–C(l) 2.35", "H10–C(l) 2.54"], "structure_Å": "Ir1 0.00 0.00 1.85; C2 2.33 1.97 1.61; H3 3.31 1.60 1.28; H4 2.41 3.02 1.87; C5 1.73 1.14 2.66; H6 1.38 1.64 3.56; C7 2.01 -0.26 2.69; H8 1.90 -0.81 3.63; C9 2.87 -0.84 1.65; H10 3.66 -0.15 1.31; H11 3.31 -1.79 1.93; C12 -0.93 0.13 3.87; H13 -0.42 0.59 4.71; C14 -0.85 -1.27 3.51; H15 -0.28 -2.04 4.02; C16 -1.64 -1.45 2.34; H17 -1.79 -2.39 1.81; C18 -2.23 -0.18 1.99; H19 -2.94 -0.01 1.18; C20 -1.79 0.80 2.94; H21 -2.08 1.85 2.97; Ir(s) -0.82 -0.14 -0.80; Ir(s) 1.60 -1.05 -0.05; Ir(s) 1.05 1.65 -0.05; C(l) 1.92 -3.65 1.82; C(l) 0.33 4.13 1.82; C(l) 5.84 -1.44 1.16"}, "run_times": ["a search for a fragment's layers with the learned potential PET-MAD (196 atoms): 5,091 s on 16 vCPUs (AMD EPYC).", "anneals by molecular dynamics, and relaxations with a learned potential, and not DFT (148 atoms): 40 s on one shared H100.", "relaxations with a learned potential, and not DFT, 2 runs (148 to 169 atoms): 1 to 2 s each on one shared H100.", "rev-vdW-DF2 relaxation of a slab in our DFT code, 10 runs (148 to 169 atoms): 504 to 1,945 s each on 16 vCPUs (AMD EPYC, Intel Xeon).", "rev-vdW-DF2 single point on a slab in our DFT code, with a search for lower electronic states, 6 runs (148 to 169 atoms): 107 to 1,018 s each on 16 vCPUs (AMD EPYC, Intel Xeon).", "a search for a fragment's poses with the learned potential PET-MAD (141 atoms): 1,799 s on 16 vCPUs (AMD EPYC).", "a search for a fragment's poses among spectators with the learned potential PET-MAD (169 atoms): 2,028 s on 16 vCPUs (Intel Xeon).", "a search for spectators' places around a held fragment with the learned potential PET-MAD (169 atoms): 258 s on 16 vCPUs (Intel Xeon).", "r²SCAN+rVV10 single point on a slab in our DFT code, with a search for lower electronic states, 4 runs (148 to 169 atoms): 334 to 1,286 s each on 16 vCPUs (AMD EPYC, Intel Xeon).", "optB88-vdW single point on a slab in our DFT code, with a search for lower electronic states, 4 runs (148 to 169 atoms): 199 to 279 s each on 16 vCPUs (Intel Xeon).", "RPBE single point on a slab in our DFT code, with a search for lower electronic states, 4 runs (148 to 169 atoms): 79 to 339 s each on 16 vCPUs (AMD EPYC, Intel Xeon).", "rev-vdW-DF2 force constants of an adsorbate by finite differences in our DFT code, 4 runs (169 atoms): 1,943 to 5,652 s each on 16 vCPUs (AMD EPYC, Intel Xeon).", "rev-vdW-DF2 relaxation with a molecule's height held in our DFT code, with the learned potential PET-MAD choosing the steps (169 atoms): 1,567 s on 16 vCPUs (Intel Xeon).", "a run of our DFT code that needed more memory (169 atoms): 607 s on 16 vCPUs (Intel Xeon).", "rev-vdW-DF2 single point on a slab in our DFT code, with a search for lower electronic states (169 atoms): 1,798 s on 32 vCPUs (Intel Xeon)."]}